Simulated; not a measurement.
{"formula": "KLi2BiCl6", "space_group": "R-3", "property": "spin–orbit splittings at the band edges", "method": {"name": "r²SCAN with spin–orbit coupling", "program": "dft", "known_error": "In our tests on 11 semiconductors with no atom heavier than tellurium, r²SCAN's split-off energies were typically 5% under the measured ones (in Carrier and Wei, arXiv:cond-mat/0403409), while its gaps are usually too narrow, and its spin splittings have had only one test against measurement (Sakano et al., arXiv:1205.3005)."}, "notes": ["The bands, and so the gap, were made self-consistent with spin–orbit coupling, with no atom moved.", "The crystal has an inversion, which with time reversal keeps every level twofold, so no band's spins are split.", "Coordinates of k are in the reciprocal axes of the conventional cell.", "The remaining notes are on the crystal's structure and ground state.", "Without spin–orbit coupling, the gap in r²SCAN+rVV10 of a compound of Pb, Bi or Po can be far wider than the real one, as it is in PbTe and Bi₂Te₃.", "With spin–orbit coupling a gap in r²SCAN+rVV10 is usually too narrow, so it needn't be nearer the real one than the gap without."], "structure": {"cell": {"a": 6.572, "c": 22.239}, "sites": [["K", "3a", 0, 0, 0], ["Li", "6c", 0, 0, 0.1719], ["Bi", "3b", 0, 0, 0.5], ["Cl", "18f", -0.0007, 0.348, 0.5654]], "relaxed_in": "r²SCAN+rVV10", "starting_structure": "a calculated one from the Alexandria database"}, "values": {"r²SCAN_gap_without_the_coupling_eV": 4.28, "r²SCAN_gap_with_the_coupling_eV": 3.36, "valence_top_at": "near k = (0.22, −0.03, 1.25)", "conduction_bottom_at": "zone-boundary point k = (0, 0, 1.5)", "valence_spin_splitting_meV": 0, "valence_spin_splitting_coefficient_α_eV_Å": 0, "conduction_spin_splitting_meV": 0, "conduction_spin_splitting_coefficient_α_eV_Å": 0}, "ground_state": {"method": "r²SCAN+rVV10", "program": "dft", "energy_above_hull_meV_per_atom": 33, "magnetic_order": "none"}, "notes_on_the_results": {"notes": ["Without the coupling, the conduction edge at the zone-boundary point k = (0, 0, 1.5) has three levels within 736 meV. With it, the second pair of levels there lies 1.70 eV higher than the first, and the third 2.23 eV higher. The closest fit to one threefold level has a split-off energy of 1.86 eV. That doesn't count as a value, since levels so far apart may be unrelated, and fit by chance.", "Without the coupling, the valence edge isn't a threefold level that lies clear of the other bands, so it gets no split-off energy."]}, "run_times": {"this_property": ["r²SCAN single point, 2 runs (10 atoms): 4 s (36 k-points) and 20 s (196 k-points) on 4 vCPUs.", "r²SCAN single point with band energies, 2 runs (10 atoms, 36 k-points): 10 s (bands at 26 k-points) and 15 s (bands at 37 k-points) on 4 vCPUs (Intel Xeon).", "r²SCAN+SOC single point with band energies (10 atoms, 36 k-points, with a search for the band edges over many further k-points): 11 s on 16 vCPUs (Intel Xeon).", "Together these used 6.2 vCPU-minutes."]}}